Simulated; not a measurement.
{"material": "amorphous SiO₂/largely crystalline HfO₂ with an oxide layer of 50% In and 50% Sr", "family": "dipole layers between amorphous silica and largely crystalline hafnia", "design": {"dopant": "Sr", "codopant": "In", "share": 50}, "added_cations_1e14_per_cm2": {"In": 3.63, "Sr": 3.63}, "method": "Learned potentials made this structure. NEP89 quenched the two films, and PET-MAD relaxed them, and then, with every mass set to 25 u, melted the middle of the stack at 5000 K, held it at 3200 K for 4.5 ps, cooled it to 1400 K in 9 ps and then to 100 K, and relaxed it. r²SCAN at 500 eV (PAW, Γ point, dipole correction) then relaxed it for up to 12 steps, towards 0.12 eV/Å. Atoms tagged 0 stayed where the potentials put them, and those tagged 2 moved as one body. The undoped stacks' and crystalline oxides' values were calculated beforehand in the DFT code, with the same PAW files. A threshold shift is the vacuum step of a blank, which is the same stack with a layer of HfO₂, less this stack's.", "check_against_measurements": "This method missed its check: for six elements, differences between mean shifts were 0.32 V off, where 0.25 was allowed and predicting no change gives 0.44. That supports a large change's direction, and not its size. The other quantities are unchecked. No measured shift was compared for In. Measured with Sr alone, in other stacks: the most negative of five caps of unknown dose (Kirsch et al., Applied Physics Letters, 2008), whose shifts were 0.25 to 0.6 V in size (Sivasubramani et al., VLSI Symposium 2007).", "limits": "There is no silicon channel, gate metal or fixed charge, and the layer was put at the interface by hand. The potentials have no explicit long-range electrostatics. PET-MAD's energies favour large dipoles more than r²SCAN's do, so it probably exaggerates differences between layers. The slab's free faces can set its gap. The melt's height is fixed by an assumed volume for each oxide, which the added thickness mostly repeats.", "note": "This is one small glass. Its step scatters from glass to glass by 0.6 to 1.2 V, depending on the layer, so only the mean of many is a prediction. A state's shares are as the DFT code divides it among the atoms, and another division would give other shares.", "zero_of_the_shifts": "The blank only adds HfO₂ to HfO₂, which should shift nothing, yet its vacuum step lies 0.26 ± 0.05 V from that of the stack with no layer, for an unknown cause. So the zero of these shifts is unsure by about that much, and those from the blank were mostly more negative than the measured ones.", "threshold_shift_of_all_cells_V": {"mean": -0.814, "standard_error": 0.07, "cells": 127, "mean_from_the_stack_with_no_layer": -0.549}, "r2SCAN": {"vacuum_step_hafnia_less_silica_eV": -0.441, "slab_gap_eV": 3.431, "highest_filled_state_shares": {"O": 0.95, "Si": 0.0, "Hf": 0.05, "Sr": 0.01, "In": 0.0}, "lowest_empty_state_shares": {"O": 0.59, "Si": 0.05, "Hf": 0.04, "Sr": 0.05, "In": 0.27}, "threshold_shift_V": -1.235, "largest_force_left_eV_per_angstrom": 0.2, "dopants": {"In": {"effective_coordination_number": 4.82, "oxygen_bond_angstrom": 2.129, "share_of_its_oxygens_on_Si": 0.36, "share_of_its_oxygens_on_Hf": 0.5}, "Sr": {"effective_coordination_number": 5.38, "oxygen_bond_angstrom": 2.502, "share_of_its_oxygens_on_Si": 0.32, "share_of_its_oxygens_on_Hf": 0.68}}, "Si_O_Si_bridges": 44, "oxygens_on_one_Si": 8, "O_O_bonds": 0}, "structure_from_the_learned_potentials": {"cell_angstrom": [10.5, 10.5, 29.0], "elements": "O O O O Si O O Si Si Si O O Si O O O O Si Si O O O O O Si Si O Si O O O O O Si Si Si O Si Si Si Si O O O O O O Si O O O O O O O O O O Si Si Si O O Si O O Si O O O Si O O O Hf O O Hf O O O Hf O O Hf O Hf Hf O O O O Hf Hf Hf O O O Hf Hf O O O O O O O Hf Hf Hf Hf O O Hf Hf O O O O Hf O O Hf Hf O Hf O Hf O O O Hf O O O O O O Hf O O O O O Sr In In O O Sr O O O O O In Sr In Sr O O O", "tags": "010010111110011101101110100110101000000001110010011010100001000001101110212112121222212221121112211222222211111112221111121121121212121222221211111111111111111111", "positions_angstrom": [[6.782, 2.084, 7.436], [9.374, 8.297, 10.677], [2.41, 1.189, 8.233], [6.141, 0.869, 5.196], [1.747, 6.518, 11.735], [6.708, 7.78, 6.465], [5.379, 7.224, 12.232], [10.388, 0.682, 11.448], [10.379, 5.189, 9.731], [5.395, 7.497, 10.608], [10.028, 1.944, 12.388], [4.824, 8.987, 5.317], [7.979, 6.825, 6.883], [4.948, 4.24, 12.55], [4.695, 6.315, 9.715], [10.305, 3.768, 10.512], [10.348, 5.186, 8.118], [2.424, 0.409, 9.673], [8.463, 7.318, 9.78], [9.706, 1.882, 7.839], [9.284, 0.726, 10.266], [6.971, 7.284, 10.328], [1.042, 6.185, 10.305], [5.014, 4.557, 7.633], [5.215, 0.182, 10.87], [10.426, 5.354, 6.503], [1.465, 5.712, 6.051], [9.402, 3.348, 11.834], [2.168, 9.352, 9.254], [2.702, 5.34, 8.329], [8.947, 5.827, 10.202], [10.083, 3.88, 5.946], [7.797, 3.26, 11.62], [9.359, 0.531, 8.673], [7.016, 2.098, 5.823], [4.957, 0.007, 5.924], [5.346, 5.989, 5.375], [6.513, 0.741, 8.293], [1.21, 9.049, 7.957], [5.143, 7.518, 5.984], [9.977, 2.309, 6.292], [5.152, 9.084, 10.438], [1.268, 0.9, 10.673], [9.568, 4.437, 13.041], [9.336, 6.486, 6.007], [7.905, 10.429, 8.312], [3.723, 0.68, 10.54], [2.366, 6.455, 7.202], [0.948, 1.643, 5.957], [5.738, 0.628, 12.325], [6.12, 1.02, 9.809], [7.331, 5.355, 7.072], [0.545, 7.224, 12.623], [8.602, 1.874, 5.483], [3.823, 3.872, 10.2], [1.222, 7.476, 7.747], [6.362, 3.542, 5.423], [3.753, 7.246, 6.848], [2.174, 0.802, 6.637], [4.077, 7.704, 13.17], [5.979, 4.816, 6.353], [10.334, 9.829, 8.232], [5.356, 10.391, 7.522], [4.13, 4.898, 8.95], [1.809, 9.721, 6.609], [2.941, 7.59, 11.947], [3.483, 3.918, 11.849], [3.577, 0.885, 5.817], [10.382, 9.848, 12.388], [4.016, 6.671, 14.39], [9.82, 8.317, 12.256], [8.545, 7.534, 8.202], [7.633, 5.538, 21.977], [7.708, 4.25, 17.997], [2.381, 6.657, 22.274], [2.351, 7.367, 19.962], [1.129, 9.659, 18.15], [9.383, 1.405, 22.275], [7.21, 1.686, 18.108], [7.631, 8.064, 21.785], [2.394, 5.099, 12.177], [4.131, 4.073, 23.374], [4.123, 2.817, 21.791], [5.881, 8.03, 23.737], [2.381, 1.408, 22.275], [7.638, 6.89, 18.077], [5.883, 6.656, 22.269], [4.13, 9.322, 23.372], [2.384, 5.223, 23.804], [2.775, 0.862, 15.864], [8.394, 2.13, 15.684], [0.628, 8.063, 21.788], [7.741, 8.098, 19.702], [2.386, 2.504, 14.662], [4.066, 2.972, 19.769], [5.884, 5.221, 23.797], [0.629, 2.814, 21.793], [5.921, 6.816, 20.168], [5.615, 0.394, 18.462], [5.882, 1.406, 22.274], [9.382, 2.778, 23.745], [2.379, 8.03, 23.743], [5.881, 10.47, 23.8], [2.382, 10.472, 23.801], [4.131, 0.291, 21.982], [7.631, 2.814, 21.79], [5.742, 4.14, 19.655], [9.378, 5.491, 18.281], [7.688, 2.952, 19.685], [0.639, 3.101, 19.594], [4.245, 8.06, 19.603], [2.521, 4.156, 19.573], [9.335, 4.21, 19.925], [0.631, 9.319, 23.372], [7.632, 9.318, 23.37], [9.382, 10.468, 23.802], [6.994, 4.142, 14.38], [3.792, 9.813, 18.724], [4.194, 1.885, 18.062], [9.291, 3.707, 14.956], [4.429, 6.824, 18.06], [7.632, 0.289, 21.983], [0.504, 8.21, 19.373], [6.056, 5.614, 18.327], [9.381, 8.027, 23.74], [2.392, 0.69, 18.001], [0.835, 1.888, 17.996], [7.633, 4.072, 23.37], [5.831, 1.604, 20.219], [9.38, 5.221, 23.799], [5.368, 4.541, 16.734], [0.632, 4.07, 23.376], [2.4, 1.569, 20.082], [5.88, 2.781, 23.742], [0.529, 2.805, 14.949], [0.632, 0.287, 21.982], [0.634, 5.536, 21.983], [2.38, 2.781, 23.747], [9.384, 6.655, 22.27], [4.123, 8.066, 21.788], [9.34, 1.714, 20.048], [4.131, 5.54, 21.982], [0.261, 7.065, 17.75], [9.439, 6.834, 20.086], [2.448, 5.484, 17.513], [6.31, 2.542, 12.942], [4.655, 0.101, 14.999], [0.453, 4.368, 18.026], [9.203, 9.303, 19.253], [9.38, 0.636, 17.668], [8.736, 7.858, 13.329], [5.868, 10.361, 16.579], [2.906, 2.65, 12.679], [9.356, 5.322, 16.048], [4.081, 9.216, 13.666], [4.835, 4.804, 14.719], [7.448, 5.759, 12.526], [6.571, 2.811, 16.37], [10.192, 7.283, 15.266], [2.961, 4.164, 15.401], [5.188, 2.139, 14.749], [6.139, 9.279, 19.51]]}, "structure_after_r2SCAN": {"cell_angstrom": [10.5, 10.5, 29.0], "elements": "O O O O Si O O Si Si Si O O Si O O O O Si Si O O O O O Si Si O Si O O O O O Si Si Si O Si Si Si Si O O O O O O Si O O O O O O O O O O Si Si Si O O Si O O Si O O O Si O O O Hf O O Hf O O O Hf O O Hf O Hf Hf O O O O Hf Hf Hf O O O Hf Hf O O O O O O O Hf Hf Hf Hf O O Hf Hf O O O O Hf O O Hf Hf O Hf O Hf O O O Hf O O O O O O Hf O O O O O Sr In In O O Sr O O O O O In Sr In Sr O O O", "tags": "010010111110011101101110100110101000000001110010011010100001000001101110212112121222212221121112211222222211111112221111121121121212121222221211111111111111111111", "positions_angstrom": [[6.782, 2.084, 7.436], [9.398, 8.284, 10.665], [2.41, 1.189, 8.233], [6.141, 0.869, 5.196], [1.732, 6.434, 11.697], [6.708, 7.78, 6.465], [5.386, 7.156, 12.192], [10.414, 0.645, 11.434], [10.392, 5.136, 9.712], [5.433, 7.453, 10.581], [10.02, 1.909, 12.348], [4.824, 8.987, 5.317], [7.979, 6.825, 6.883], [4.961, 4.25, 12.363], [4.716, 6.292, 9.686], [10.315, 3.673, 10.391], [10.348, 5.186, 8.118], [2.438, 0.392, 9.667], [8.5, 7.297, 9.778], [9.706, 1.882, 7.839], [9.289, 0.69, 10.267], [7.005, 7.228, 10.312], [1.07, 6.102, 10.254], [5.014, 4.557, 7.633], [5.236, 0.124, 10.86], [10.426, 5.354, 6.503], [1.465, 5.712, 6.051], [9.419, 3.285, 11.719], [2.176, 9.341, 9.241], [2.702, 5.34, 8.329], [8.978, 5.8, 10.196], [10.083, 3.88, 5.946], [7.824, 3.256, 11.483], [9.359, 0.531, 8.673], [7.016, 2.098, 5.823], [4.957, 0.007, 5.924], [5.346, 5.989, 5.375], [6.513, 0.741, 8.293], [1.21, 9.049, 7.957], [5.143, 7.518, 5.984], [9.977, 2.309, 6.292], [5.212, 9.041, 10.396], [1.275, 0.907, 10.64], [9.669, 4.406, 12.872], [9.336, 6.486, 6.007], [7.905, 10.429, 8.312], [3.739, 0.602, 10.541], [2.366, 6.455, 7.202], [0.948, 1.643, 5.957], [5.807, 0.583, 12.298], [6.105, 1.016, 9.803], [7.331, 5.355, 7.072], [0.531, 7.16, 12.526], [8.602, 1.874, 5.483], [3.8, 3.807, 10.099], [1.222, 7.476, 7.747], [6.362, 3.542, 5.423], [3.753, 7.246, 6.848], [2.174, 0.802, 6.637], [4.046, 7.68, 13.052], [5.979, 4.816, 6.353], [10.334, 9.829, 8.232], [5.356, 10.391, 7.522], [4.13, 4.898, 8.95], [1.809, 9.721, 6.609], [2.938, 7.5, 11.828], [3.498, 3.873, 11.736], [3.577, 0.885, 5.817], [10.456, 9.818, 12.367], [3.947, 6.725, 14.332], [9.869, 8.293, 12.25], [8.545, 7.534, 8.202], [7.907, 5.496, 21.517], [7.943, 4.254, 17.611], [2.655, 6.616, 21.814], [2.605, 7.335, 19.49], [1.388, 9.652, 17.857], [9.657, 1.364, 21.815], [7.487, 1.681, 17.623], [7.905, 8.023, 21.325], [2.379, 5.008, 12.129], [4.405, 4.032, 22.914], [4.397, 2.775, 21.331], [6.155, 7.988, 23.277], [2.655, 1.367, 21.815], [7.862, 6.888, 17.583], [6.157, 6.614, 21.809], [4.404, 9.281, 22.912], [2.658, 5.182, 23.344], [3.086, 0.655, 15.57], [8.601, 2.32, 15.212], [0.902, 8.022, 21.328], [7.962, 8.084, 19.248], [2.745, 2.35, 14.473], [4.354, 2.955, 19.301], [6.158, 5.18, 23.337], [0.903, 2.773, 21.332], [6.197, 6.797, 19.716], [5.934, 0.348, 17.994], [6.156, 1.364, 21.814], [9.656, 2.737, 23.285], [2.653, 7.989, 23.283], [6.155, 10.428, 23.34], [2.656, 10.43, 23.341], [4.405, 0.25, 21.521], [7.905, 2.772, 21.329], [6.03, 4.113, 19.31], [9.654, 5.436, 17.908], [7.956, 2.895, 19.252], [0.956, 3.073, 19.134], [4.505, 8.052, 19.161], [2.795, 4.127, 19.073], [9.639, 4.152, 19.509], [0.905, 9.278, 22.912], [7.906, 9.277, 22.91], [9.656, 10.427, 23.342], [6.891, 4.284, 14.194], [4.109, 9.759, 18.23], [4.515, 1.818, 17.626], [9.819, 3.746, 14.772], [4.71, 6.846, 17.625], [7.906, 0.248, 21.523], [0.749, 8.179, 18.99], [6.281, 5.586, 17.97], [9.655, 7.986, 23.28], [2.687, 0.623, 17.628], [1.15, 1.855, 17.57], [7.907, 4.03, 22.91], [6.134, 1.558, 19.751], [9.654, 5.18, 23.339], [5.435, 4.488, 16.529], [0.906, 4.029, 22.916], [2.706, 1.546, 19.644], [6.154, 2.74, 23.282], [0.873, 2.586, 14.764], [0.906, 0.246, 21.522], [0.908, 5.494, 21.523], [2.654, 2.739, 23.287], [9.657, 6.613, 21.81], [4.397, 8.024, 21.327], [9.599, 1.64, 19.57], [4.404, 5.498, 21.522], [0.487, 7.036, 17.409], [9.653, 6.832, 19.665], [2.609, 5.654, 17.034], [6.338, 2.602, 12.778], [4.998, -0.004, 14.653], [0.682, 4.302, 17.514], [9.36, 9.184, 18.463], [9.686, 0.695, 17.184], [8.72, 7.924, 13.29], [6.311, 10.144, 16.149], [3.023, 2.53, 12.48], [9.536, 5.457, 15.716], [4.088, 9.223, 13.4], [4.888, 4.912, 14.521], [7.587, 5.794, 12.485], [6.792, 2.938, 15.999], [9.239, 7.75, 15.686], [3.118, 4.089, 15.155], [5.294, 2.093, 14.557], [6.382, 9.279, 19.145]]}, "run_times": ["melt and quench of 2 cells with the learned potential PET-MAD, 64 runs (162 atoms): 3,182 to 5,678 s each on 4 vCPUs (AMD EPYC, Intel Xeon).", "r²SCAN relaxation, 128 runs (162 atoms): 132 to 921 s each on 16 vCPUs (AMD EPYC, Intel Xeon).", "HSE06 single point, 4 runs (162 atoms): 503 to 770 s each on 16 vCPUs (AMD EPYC)."]}